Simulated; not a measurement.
{"formula": "Mn2Rh5CuB2", "space_group": "P4/mbm", "property": "electric field gradients and quadrupole couplings", "method": {"name": "r²SCAN", "program": "dft", "known_error": "In our tests on 74 crystals, none a known magnet or with a U, 83 quadrupole couplings lay typically 10% from the measured ones, but small ones can be far off, and in four salts with nearly degenerate d orbitals Fe's Mössbauer splittings were mostly 1.6 to 3 times too large."}, "notes": ["The gradients are for atoms at rest. Vzz is the tensor's principal value of largest size. A coupling is the size of eQVzz/h, for the isotope's tabulated quadrupole moment Q (Stone, IAEA, INDC(NDS)-0833, 2021). A site's number counts its element's sites in the structure's order.", "The remaining notes are on the crystal's structure and ground state.", "r²SCAN can give a metal moments that are too large, or that the real one lacks, and can choose the wrong order."], "caution": "Some of these results are doubtful; see the notes after them.", "structure": {"cell": {"a": 9.254, "c": 2.875}, "sites": [["Mn", "4g", 0.1774, 0.6774, 0], ["Rh", "2c", 0, 0.5, 0.5], ["Rh", "8j", 0.0698, 0.2151, 0.5], ["Cu", "2a", 0, 0, 0], ["B", "4g", 0.3713, 0.8713, 0]], "relaxed_in": "r²SCAN", "starting_structure": "a calculated one from the Alexandria database"}, "values": {"sites": {"Mn": {"Vzz_1e21_V_per_m2": -1.56, "asymmetry": 0.54, "isotope": "55Mn", "quadrupole_coupling_size_MHz": 12.4, "highest_NQR_line_MHz": 3.55}, "Rh1": {"Vzz_1e21_V_per_m2": 3.83, "asymmetry": 0.57}, "Rh2": {"Vzz_1e21_V_per_m2": 0.95, "asymmetry": 0.89}, "Cu": {"Vzz_1e21_V_per_m2": -0.4, "asymmetry": 0.1, "Vzz_axis": "along c", "isotope": "63Cu", "quadrupole_coupling_size_MHz": 2.13, "highest_NQR_line_MHz": 1.07}, "B": {"Vzz_1e21_V_per_m2": 0.47, "asymmetry": 0.28, "isotope": "11B", "quadrupole_coupling_size_MHz": 0.466, "highest_NQR_line_MHz": 0.236}}}, "ground_state": {"method": "r²SCAN", "program": "dft", "energy_above_hull_meV_per_atom": 0, "magnetic_order": "antiferromagnetic"}, "notes_on_the_results": {"notes": ["At Cu, a coarser mesh of k-points changes the gradient by 8%.", "By Löwdin's projections, Cu's d orbitals hold 9.70 electrons, and dxy + dx²−y² − (dxz + dyz)/2 − dz² is +0.02, with z along the axis of Vzz. These counts move charge from anions to cations, so they compare only between sites with like neighbours, and to about 0.03 electron. A positive imbalance makes Vzz more positive, but uneven p orbitals, which aren't counted, often outweigh it.", "At Mn, Rh1, Rh2 and B, a coarser mesh of k-points may change the gradient by up to a quarter, or by 0.04 × 10²¹ V/m² where it is small.", "The gradients are those of the magnetic state, whose order, uneven filling of the orbitals or slight distortion can give a site a gradient or an asymmetry that the structure's symmetry forbids. Where it makes a site's atoms differ, the largest is given. Vzz runs from −1.56 to −1.29 at Mn, from +3.57 to +3.83 at Rh1 and from −0.73 to +0.95 at Rh2. An NQR line leaves out the hyperfine field of that order, which would split it.", "Where the asymmetry is near 1, Vzz's sign and axis say little."]}, "run_times": {"this_property": ["r²SCAN single point with electric field gradients, 2 runs (40 atoms, spin-polarised): 5.2 min (144 k-points) and 6.7 min (192 k-points) on 16 vCPUs (Intel Xeon).", "r²SCAN single point (40 atoms, 180 k-points, spin-polarised): 6.3 min on 16 vCPUs (Intel Xeon).", "Together these used 4.8 vCPU-hours."]}}